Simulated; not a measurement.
{"formula": "MgSnN2", "space_group": "I-42d", "property": "point defect", "of": {"defect": "Li on Mg's site"}, "method": {"name": "r²SCAN supercell at one k-point, searched from several starting structures in PBEsol, corrected for its size, and set against HSE06's band edges", "program": "VASP 6.6.1, with our DFT code for the band edges and the permittivity, and pydefect 0.10.1 for the correction", "known_error": "Twenty-four acceptors' levels were 0.26 eV from measured ones on average, and mostly too deep, and localised holes were up to 0.8 eV too deep; formation energies were 0.5 eV off for Schottky and Frenkel pairs, nearly all in halides, and a like calculation of neutral oxygen vacancies was 0.8 eV off."}, "notes": ["Charges from +3 to −1 were calculated, in a supercell of 64 atoms whose images lie 9.7 Å apart. There, at one mean-value k-point, away from Γ, VASP relaxed 17 defect structures with PBEsol, and then, with r²SCAN, the best at each charge that the defect held. A relaxation stops, often at its first step in the second functional, once it is predicted to gain under 4 meV more in the first or 8 meV in the second, and that gain is counted. One that runs out of steps may have up to 50 meV left. The size correction (after Kumagai and Oba) uses a static permittivity of 9.3 to 10.2 by axis.", "The remaining notes are on the crystal's structure and ground state.", "The gap in r²SCAN is typically 20 to 30% too narrow, by our tests."], "caution": "Some of these results are doubtful; see the notes after them.", "values": {"host_band_gap_eV": 2.18, "stable_charges": null, "transition_levels": [{"charges": "+2/+1", "above_valence_band_eV": null, "below_conduction_band_eV": null}, {"charges": "+1/0", "above_valence_band_eV": null, "below_conduction_band_eV": null}, {"charges": "0/-1", "above_valence_band_eV": 0.82, "below_conduction_band_eV": 1.36, "kind": "hole localised at the defect"}], "formation_energy_with_fermi_level_at_valence_band_top_eV": {"+2": 2.17, "+1": null, "0": 2.4, "-1": 3.22}, "formation_energy_with_fermi_level_in_mid_gap_eV": 2.13, "growth_for_these_energies": {"chemical_potentials_from_elements_at_0_K_eV": {"Li": -0.7, "Mg": -1.35}, "in_equilibrium_with": ["elemental Sn", "solid Mg₃N₂ from the Materials Project", "solid LiMgN from the Materials Project"]}, "unpaired_electrons": {"+2": 1, "+1": 0, "0": 1, "-1": 0}, "capture_of_a_carrier": {"charge_before": 0, "captures": "electron", "zero_phonon_line_eV": 1.35, "relaxation_energy_eV": 0.53, "mean_phonon_energy_meV": 49, "huang_rhys_factor": 10.9, "classical_barrier_to_nonradiative_capture_eV": 0.32, "emission_peak_if_radiative_eV": 0.82, "emission_width_at_300_K_eV": 0.44}}, "structure": {"cell": {"a": 4.83, "c": 9.564}, "sites": [["Mg", "4a", 0, 0, 0], ["Sn", "4b", 0, 0, 0.5], ["N", "8d", 0.254, 0.25, 0.125]], "relaxed_in": "r²SCAN", "starting_structure": "a calculated one from the Open Quantum Materials Database"}, "ground_state": {"method": "r²SCAN", "program": "our DFT code", "energy_above_hull_meV_per_atom": 21, "magnetic_order": "none"}, "notes_on_the_results": {"notes": ["Aligned by the mean electrostatic potential, HSE06's valence-band top lies 0.54 eV below r²SCAN's, and its conduction-band bottom 0.12 eV above r²SCAN's, whose gap is 1.51 eV with the supercell's settings. These values leave out spin–orbit coupling, which hardly changes the ground state's gap. Unless it is said below, a deep level stays put while those edges move, so its depth changes by that edge's shift.", "The charges' crossing (+2/−1) lies 0.35 eV above the valence-band top. At the level (0/−1) the hole is localised on a single N (one with 1 Li, 1 Mg and 2 Sn neighbours). Its energy is taken from the orbital that it empties, in the distorted cell with that orbital filled, since r²SCAN would spread it out, and moves with the valence-band top from r²SCAN to HSE06.", "At a charge of −1, it has 4 N at 2.09 to 2.13 Å, where Mg had 4 N at 2.10 Å. At a charge of +2, with one unpaired electron and 81% of the atoms' spin on two N, it has 4 N at 1.95 to 2.11 Å, where Mg had 4 N at 2.10 Å, and lies 0.4 Å off the site, and 2 N atoms have moved 1.0 to 1.1 Å off their sites, and two N have formed a bond of 1.37 Å. At a charge of 0 the defect has the localised hole. 60% of its orbital is on one N, with 9% on another N nearby. The first N's 2 bonds to Sn, of 2.05 Å, lengthen by 0.04 Å, its bond to Mg, of 2.06 Å, lengthens by 0.03 Å, and its bond to Li, of 2.09 Å, lengthens by 0.41 Å. The N moves 0.24 Å relative to those neighbours.", "By these energies the crystal can't form from N₂ at 1000 K and 1 bar (−1.03 eV for N), so the growth that needs the least of that gas is taken, whether or not it is the best.", "At a charge of 0 the defect can capture an electron from the conduction-band bottom, which frees 1.35 eV. The atoms then move, by 1.9 amu^½ Å in mass-weighted distance, and give 0.53 eV to phonons, so the emission peaks at 0.82 eV. Of that relaxation, 0.14 eV is the correction for the cell's size, mostly for the ions' polarisation beyond it. The motion and its forces are only those within the cell. By the forces that set off that motion, the phonons' mean energy is 49 meV, and so the Huang–Rhys factor is 11. That makes the band 0.38 eV wide at half its height in the cold, and 0.44 eV at 300 K. The two states' parabolas cross 0.32 eV up, which is the classical barrier to capture without light. Any error in HSE06's gap passes into these energies. Stiff modes rule the phonons' mean energy, so the Huang–Rhys factor is a lower bound. In our tests in GaN, this method's emission peaks were 0.15 to 0.9 eV too low.", "These further numbers aren't settled. A state at a charge of +3 isn't counted, since this method can't put a further, loosely held hole on the same footing as the trapped first one. If it is counted, then by r²SCAN's own states, at +3, +2, +1, 0 and −1, without the trapped one, (+3/+2) lies 0.28 eV above the valence-band top.", "The closed shell at a charge of +1 came out unstable beside a stable open one, from whose structure it wasn't started. So a lower form or spin of it may have been missed, and its energy and levels aren't settled.", "These numbers aren't settled, and are only for information. The charges that came out stable are +2, 0 and −1. With the Fermi level at the valence-band top, the formation energy came out at 3.27 eV at a charge of +1. Counted from the valence-band top, the runs put the level (+2/0) at 0.11 eV.", "Its structure at a charge of +1 isn't described here, and may differ by bonds that are broken or made. Only the nearest neighbours are listed, so longer bonds may be left out.", "The remaining notes are on the crystal's structure and ground state.", "The crystal lies 21 meV per atom above another structure of this formula, one from the Materials Project in space group Pna2_1."]}, "run_times": {"this_property": ["Our DFT code, HSE06 single point (8 atoms, 147 k-points): 7.6 min on 16 vCPUs (AMD EPYC).", "Our DFT code, r²SCAN single point with band energies (8 atoms, 6×6×6 k-mesh, bands at 4 k-points): 8 s on 4 vCPUs (AMD EPYC).", "Our DFT code, r²SCAN DFPT Γ-point phonons, permittivity and Born charges with their ground state (8 atoms, 200 k-points, further k-points of its own for the field's response): 28 s on 16 vCPUs (AMD EPYC).", "pydefect, finite-size charge corrections, 22 runs: 1 to 3 s each on 4 vCPUs, summing to 44 s.", "Its runs, timed or not, include those on the perfect crystal, and any on an element, but not those behind its hull of competing phases."]}}